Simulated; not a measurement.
{"material": "amorphous Y₀.₆Al₀.₄O₁.₅ on 4H-SiC", "family": "amorphous insulators on GaN and silicon carbide", "design": {"channel": "4H-SiC", "host": "Y", "guest": "Al", "share": 0.4, "nitrogen": 0}, "what": "one cell of amorphous Y₀.₆Al₀.₄O₁.₅", "formula": "Al17Y25O63", "method": "Quenched from the melt with the learned potential PET-MAD, which also gave the vibrations, and relaxed with its cell in r²SCAN (our DFT code). The gap with vibrations is from one snapshot, so its difference from the gap at rest is noisy. A gap is at Γ. It passes over one filled level for every 20 anions, and up to as many empty ones that are spread over fewer than ten atoms. The optical permittivity is from r²SCAN in VASP.", "check_against_measurements": {"summary": "Barriers for holes were compared with 18 photoemission values from three groups, mostly of simple oxides on GaN. A change of insulator within one group's values was 0.63 eV off, against 1.03 eV for predicting no change, but among the metal oxides alone it was hardly better than predicting no change. Barriers for electrons failed the same check (1.6 eV off, no better than no change), and oxynitrides, the interface's own dipole and the other properties are unchecked.", "properties": {"barrier for holes": {"bar": "missed, with an error in a change of 0.63 eV, where 0.5 was allowed and predicting no change gives 1.03", "least_change_taken_as_resolved": "0.65 eV"}}, "failed": {"barrier for electrons": "an error in a change of 1.63 eV, against a bar of 0.50 and 1.60 for predicting no change"}}, "known_limit": "Against 12 measured cases on GaN and SiC, ten of this method's conduction edges were within about 0.8 eV, as often high as low. MgO's was about 3 eV too low, and that of an oxide of Al and Ti 1.5 eV too high. So a change in the barrier for electrons between insulators was no better than predicting none.", "caveats": ["By our own rule, a cell is partly crystallised if its cations' strongest Bragg peak is over half a perfect crystal's. Glassy ones have 0.15 to 0.4 of it, and some lie between.", "The hybrid's gaps of these glasses can miss those of real films by about 2 eV either way. Silica's is 9.9 eV against a measured 8.9 (Afanas'ev and Stesmans, 2000), and MgO's barriers on GaN are 2.3 eV for holes and 0.1 for electrons, against a measured 1.2 and 2.8 (Supardan and colleagues, 2019)."], "quench_ps": 13.8, "partly_crystallised": false, "density_g_cm3": 4.393, "optical_permittivity_zz": 3.42, "gap_ev": {"r2scan": 4.362, "hse06": 5.376, "dielectric_dependent_pbe0": 6.511, "dielectric_dependent_pbe0_with_vibrations": 6.066}, "cations": {"Al": {"anions_around": 4.294, "median_bond_angstrom": 1.782}, "Y": {"anions_around": 6.88, "median_bond_angstrom": 2.318}}, "largest_force_left_ev_angstrom": 0.017, "structure_from_learned_potential": {"lattice_angstrom": [[11.261, 0.0, 0.0], [0.0, 11.261, 0.0], [0.0, 0.0, 11.261]], "sites_fractional": [["O", 0.392, 0.6024, 0.5432], ["Al", 0.2735, 0.8633, 0.2368], ["Y", 0.4252, 0.3851, 0.2302], ["Y", 0.5705, 0.5777, 0.4409], ["Al", 0.3258, 0.4684, 0.4934], ["Al", 0.0728, 0.0547, 0.2031], ["O", 0.3347, 0.4827, 0.0703], ["O", 0.257, 0.4658, 0.3507], ["O", 0.4603, 0.0696, 0.0447], ["O", 0.5171, 0.9879, 0.5172], ["O", 0.2836, 0.2609, 0.1759], ["O", 0.5358, 0.5812, 0.9578], ["Y", 0.3374, 0.8039, 0.5615], ["Y", 0.4483, 0.0204, 0.3456], ["O", 0.8514, 0.7433, 0.5656], ["Y", 0.2261, 0.285, 0.7604], ["Al", 0.4905, 0.1201, 0.8899], ["Y", 0.9885, 0.0112, 0.9311], ["Al", 0.7293, 0.8199, 0.8895], ["Al", 0.6007, 0.0844, 0.6053], ["O", 0.7509, 0.2667, 0.72], ["O", 0.318, 0.4682, 0.8221], ["O", 0.0598, 0.1535, 0.0805], ["O", 0.2036, 0.9798, 0.1563], ["O", 0.2466, 0.712, 0.2326], ["Al", 0.6281, 0.8382, 0.2773], ["Y", 0.8152, 0.3528, 0.3794], ["O", 0.5142, 0.2121, 0.3095], ["O", 0.1429, 0.8645, 0.8891], ["Y", 0.1349, 0.3217, 0.2815], ["O", 0.523, 0.554, 0.2487], ["O", 0.6359, 0.644, 0.6166], ["Y", 0.9649, 0.7027, 0.9208], ["O", 0.5492, 0.0674, 0.7522], ["O", 0.28, 0.9152, 0.3874], ["Y", 0.4195, 0.6578, 0.1262], ["O", 0.7435, 0.0415, 0.5585], ["Y", 0.8926, 0.1216, 0.6646], ["Y", 0.6783, 0.8322, 0.5556], ["O", 0.2274, 0.4113, 0.5964], ["O", 0.9584, 0.9629, 0.7545], ["O", 0.7891, 0.491, 0.248], ["O", 0.0847, 0.1407, 0.3308], ["Y", 0.0094, 0.8346, 0.6174], ["Y", 0.9714, 0.3149, 0.0056], ["O", 0.949, 0.9661, 0.2118], ["O", 0.8838, 0.1713, 0.8891], ["O", 0.0005, 0.6771, 0.7403], ["O", 0.3587, 0.7777, 0.986], ["Y", 0.1367, 0.6218, 0.3633], ["Y", 0.6296, 0.1708, 0.1519], ["O", 0.7877, 0.1997, 0.263], ["O", 0.2203, 0.9449, 0.6482], ["O", 0.093, 0.216, 0.6259], ["Y", 0.154, 0.5718, 0.6922], ["Al", 0.9276, 0.54, 0.1991], ["O", 0.6156, 0.9941, 0.2463], ["Al", 0.4456, 0.9088, 0.0205], ["Y", 0.8603, 0.7962, 0.1886], ["O", 0.4242, 0.8707, 0.1816], ["O", 0.9873, 0.9948, 0.5084], ["O", 0.7085, 0.4376, 0.5224], ["Y", 0.4852, 0.6175, 0.7465], ["O", 0.5697, 0.3596, 0.105], ["O", 0.9847, 0.4535, 0.6612], ["O", 0.5636, 0.4294, 0.7437], ["O", 0.778, 0.6732, 0.8554], ["O", 0.0234, 0.4237, 0.1607], ["O", 0.3363, 0.1685, 0.4617], ["O", 0.9766, 0.6638, 0.2785], ["Al", 0.2318, 0.4831, 0.9548], ["Y", 0.824, 0.5909, 0.6722], ["Al", 0.0162, 0.3424, 0.5565], ["Y", 0.4903, 0.3926, 0.9253], ["O", 0.1375, 0.3607, 0.9211], ["O", 0.3821, 0.9722, 0.8635], ["O", 0.7922, 0.3851, 0.9626], ["O", 0.7698, 0.8595, 0.3522], ["O", 0.1544, 0.7027, 0.5355], ["O", 0.3777, 0.2295, 0.881], ["O", 0.458, 0.4024, 0.4441], ["O", 0.5678, 0.2326, 0.5689], ["O", 0.1682, 0.1036, 0.8558], ["Al", 0.7521, 0.2609, 0.8747], ["Al", 0.2426, 0.7434, 0.8934], ["Al", 0.466, 0.2495, 0.4545], ["Y", 0.1677, 0.0743, 0.4988], ["O", 0.5816, 0.8729, 0.9404], ["O", 0.4848, 0.8107, 0.6856], ["O", 0.2892, 0.7072, 0.7501], ["O", 0.0165, 0.4166, 0.4133], ["O", 0.8572, 0.8633, 0.9809], ["O", 0.8828, 0.6175, 0.0721], ["Al", 0.5401, 0.9118, 0.7866], ["Al", 0.2315, 0.9706, 0.8022], ["O", 0.1539, 0.6185, 0.9364], ["O", 0.5494, 0.7736, 0.399], ["Al", 0.6475, 0.351, 0.6392], ["Y", 0.8482, 0.0429, 0.3767], ["Y", 0.2648, 0.143, 0.0336], ["Y", 0.6897, 0.5411, 0.0813], ["O", 0.8976, 0.2411, 0.5098], ["O", 0.6192, 0.2045, 0.9343], ["O", 0.6695, 0.7416, 0.1598], ["O", 0.6957, 0.8837, 0.7514]]}, "structure_after_r2scan": {"lattice_angstrom": [[10.981, -0.043, 0.182], [-0.043, 11.485, -0.085], [0.182, -0.085, 11.061]], "sites_fractional": [["O", 0.4096, 0.5996, 0.5463], ["Al", 0.2814, 0.8598, 0.2397], ["Y", 0.4236, 0.3898, 0.2287], ["Y", 0.5974, 0.5704, 0.4238], ["Al", 0.3476, 0.4655, 0.497], ["Al", 0.0809, 0.0413, 0.2054], ["O", 0.3286, 0.4889, 0.0794], ["O", 0.267, 0.4682, 0.3588], ["O", 0.4484, 0.0736, 0.0428], ["O", 0.4774, 0.0754, 0.4749], ["O", 0.2854, 0.2473, 0.1898], ["O", 0.5324, 0.5856, 0.9563], ["Y", 0.3558, 0.7969, 0.5279], ["Y", 0.4147, 0.0663, 0.2813], ["O", 0.8663, 0.7401, 0.5496], ["Y", 0.1924, 0.291, 0.7677], ["Al", 0.4851, 0.1238, 0.8812], ["Y", 0.9847, 0.0023, 0.9333], ["Al", 0.7264, 0.8194, 0.8843], ["Al", 0.5847, 0.0974, 0.5854], ["O", 0.7673, 0.2758, 0.723], ["O", 0.2913, 0.4594, 0.8351], ["O", 0.0583, 0.1282, 0.0801], ["O", 0.2239, 0.9821, 0.1621], ["O", 0.2609, 0.7123, 0.2516], ["Al", 0.6012, 0.8602, 0.2699], ["Y", 0.842, 0.3562, 0.3727], ["O", 0.5223, 0.2292, 0.2933], ["O", 0.138, 0.8542, 0.8819], ["Y", 0.1562, 0.3056, 0.3329], ["O", 0.5283, 0.5525, 0.24], ["O", 0.6483, 0.6514, 0.6007], ["Y", 0.9571, 0.6922, 0.9158], ["O", 0.5454, 0.0687, 0.7375], ["O", 0.2826, 0.9275, 0.3848], ["Y", 0.4324, 0.6651, 0.1238], ["O", 0.7259, 0.0371, 0.5445], ["Y", 0.88, 0.0981, 0.6628], ["Y", 0.6924, 0.8329, 0.5435], ["O", 0.2546, 0.403, 0.6054], ["O", 0.9553, 0.9519, 0.7529], ["O", 0.7704, 0.5094, 0.2746], ["O", 0.0745, 0.1282, 0.335], ["Y", 0.0253, 0.8271, 0.6175], ["Y", 0.9532, 0.2891, 0.0613], ["O", 0.9554, 0.9511, 0.2104], ["O", 0.8784, 0.1595, 0.904], ["O", 0.005, 0.6621, 0.7309], ["O", 0.3388, 0.7898, 0.0078], ["Y", 0.1354, 0.6114, 0.3633], ["Y", 0.6426, 0.1843, 0.1362], ["O", 0.8187, 0.2144, 0.2297], ["O", 0.2241, 0.9321, 0.6409], ["O", 0.0839, 0.1993, 0.625], ["Y", 0.1749, 0.5632, 0.6943], ["Al", 0.9155, 0.5449, 0.2082], ["O", 0.6125, 0.0158, 0.2334], ["Al", 0.4374, 0.9147, 0.0157], ["Y", 0.8473, 0.7929, 0.1906], ["O", 0.4392, 0.8758, 0.1856], ["O", 0.9819, 0.9869, 0.5098], ["O", 0.7388, 0.4443, 0.531], ["Y", 0.5034, 0.6317, 0.7391], ["O", 0.5617, 0.3637, 0.0866], ["O", 0.026, 0.4133, 0.713], ["O", 0.5739, 0.4443, 0.7417], ["O", 0.7687, 0.6743, 0.841], ["O", 0.9995, 0.4149, 0.2136], ["O", 0.3037, 0.2132, 0.4323], ["O", 0.9753, 0.6676, 0.2768], ["Al", 0.2126, 0.4779, 0.9764], ["Y", 0.8264, 0.593, 0.6579], ["Al", 0.0003, 0.326, 0.5837], ["Y", 0.4727, 0.4019, 0.9135], ["O", 0.1335, 0.3409, 0.9719], ["O", 0.3842, 0.9677, 0.8578], ["O", 0.7922, 0.3697, 0.986], ["O", 0.7537, 0.8742, 0.3463], ["O", 0.1697, 0.6955, 0.5318], ["O", 0.3722, 0.2315, 0.8708], ["O", 0.4796, 0.4004, 0.4373], ["O", 0.5746, 0.2488, 0.5708], ["O", 0.1642, 0.0922, 0.8498], ["Al", 0.7599, 0.2593, 0.8784], ["Al", 0.2385, 0.7373, 0.9042], ["Al", 0.4672, 0.2407, 0.4513], ["Y", 0.1735, 0.0648, 0.5019], ["O", 0.5738, 0.8683, 0.9319], ["O", 0.4941, 0.8263, 0.6612], ["O", 0.3066, 0.6957, 0.7666], ["O", 0.0218, 0.417, 0.4553], ["O", 0.8522, 0.8517, 0.9817], ["O", 0.8736, 0.6052, 0.0724], ["Al", 0.5416, 0.9178, 0.7766], ["Al", 0.2319, 0.9616, 0.7972], ["O", 0.1436, 0.6164, 0.9527], ["O", 0.5361, 0.7854, 0.4034], ["Al", 0.6618, 0.3564, 0.6412], ["Y", 0.8539, 0.0491, 0.3687], ["Y", 0.2521, 0.1602, 0.0241], ["Y", 0.6805, 0.5287, 0.0826], ["O", 0.8875, 0.2302, 0.5075], ["O", 0.6193, 0.1981, 0.9258], ["O", 0.6516, 0.749, 0.1611], ["O", 0.7038, 0.8898, 0.7468]]}, "run_times": ["r²SCAN and HSE06 on the channel's crystal in our DFT code (8 atoms): 8 s on 16 vCPUs (Intel Xeon).", "melt, quench and vibrations of the glass with PET-MAD, 6 runs (105 atoms): 1,989 to 2,184 s each on 4 vCPUs (AMD EPYC).", "r²SCAN relaxation of the glass in our DFT code, 6 runs (105 atoms): 94 to 702 s each on 16 vCPUs (AMD EPYC, Intel Xeon).", "levels of the glass in our DFT code, once with HSE06 and twice with dielectric-dependent PBE0, 6 runs (105 atoms): 182 to 399 s each on 16 vCPUs (AMD EPYC, Intel Xeon).", "melt and quench of the insulator on the channel with PET-MAD, 10 runs (280 atoms): 709 to 1,714 s each on 16 vCPUs (AMD EPYC, Intel Xeon).", "r²SCAN relaxation of the stack in our DFT code, 10 runs (376 atoms): 167 to 367 s each on 16 vCPUs (AMD EPYC)."]}